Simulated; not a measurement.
{"series": "A molecule breaks one of a surface atom's bonds (the etchant: H₂O₂; the proton's relay: none; the surface: Si(100)-(2×1), with one H on each dimer atom; the site: 1; the bond: to *Si (a back bond); the atom's end groups: H; the atom's bonds to the solid: 3)", "what_changes": "the dopant", "about": "These values are gathered from the members' own records, and the series may have further members that aren't given here. A pair of members is compared in the methods that have both. The methods disagree on it if two put it in opposite orders, each by more than any stated margin, and it's otherwise too close to tell if one is within that margin. Signs are counted likewise. A percentage is null where the mean size is within the margin. Agreement between methods doesn't show that they're right.", "quantities": [{"quantity": "the reaction energy, in eV", "methods_and_checks": ["Plane-wave PAW DFT on slabs in VASP 6.6.1, with no zero-point terms. A learned potential proposed the structures, r²SCAN+rVV10 converged them, and any other method is a single point on those. Where 17 saddles from the same search were set against experiments, mostly for small molecules on silicon and metals, r²SCAN+rVV10's energy from the gas was off by 0.38 eV on average (70% of their mean size), and too low in 16. Against seven measured activation energies of eliminations from silanes, halodisilanes and germanes in the gas, r²SCAN+rVV10 with zero-point terms was off by 0.18 eV on average (8%), and missed our mark on the changes between like reactions (0.28 eV off, or about 100% of their mean size). On those molecules ωB97M-V (7%) and CCSD(T) (5%) met our marks. The highest step of one atom's removal didn't predict the measured activation energies of eight whole etches of Si and SiO₂, and missed our mark. Three of those, all by halogens or their atoms, had a stage for which no path to a stable product was found, and the other five were off by 0.8 eV on average (about 80%). These checks, and any counts of repeated searches, are from calculations in our DFT code, another code. The quickest 26 of 28 steps that were searched afresh in both codes had the same sort of outcome, though in one a search found only a part of the path. Their r²SCAN+rVV10 barriers and other energies differed by a mean 0.018 eV (under 2%), and by at most 0.05 eV but for two reaction energies (0.13 and 0.28 eV), whose searches probably found different products. The other 2 weren't compared. RPBE has no dispersion term, so can put a state that dispersion binds, as it does a large adsorbed molecule, far too high. The methods' agreement is therefore also counted without it. One dopant atom in so small a slab is very heavy doping (about 2% of its Si atoms), with no depletion layer. Where its carrier leaves the band for the reacting site, the k-mesh is coarse: in our DFT code a finer one lowered two such barriers on B-doped Si by 0.09 eV (6%). "], "members": [{"member": "As", "note": "Its own record lists a doubt. A search for the etchant's first reaction there has a record of its own.", "r²SCAN+rVV10": -4.21, "HSE06-D3(BJ)": -3.95, "rev-vdW-DF2": -3.95, "RPBE": -3.16}, {"member": "P", "note": "Its own record lists a doubt. A search for the etchant's first reaction there has a record of its own.", "r²SCAN+rVV10": -4.08, "HSE06-D3(BJ)": -3.91, "rev-vdW-DF2": -3.78, "RPBE": -3.07}], "agreement": {"margin": 0.03, "all methods but RPBE": {"on_each_member's_sign": {"agree": 2, "disagree": 0}, "on_each_pair's_order": {"agree": 1, "disagree": 0}}, "all methods": {"on_each_member's_sign": {"agree": 2, "disagree": 0}, "on_each_pair's_order": {"agree": 1, "disagree": 0}}, "HSE06-D3(BJ) against r²SCAN+rVV10": {"on_each_member's_sign": {"agree": 2, "disagree": 0}, "on_each_pair's_order": {"agree": 1, "disagree": 0}, "mean_difference": 0.215, "mean_absolute_difference_as_percent_of_the_mean_size": 5.2, "mean_absolute_difference_in_changes_between_members_as_percent_of_their_mean_size": 69.2}, "rev-vdW-DF2 against r²SCAN+rVV10": {"on_each_member's_sign": {"agree": 2, "disagree": 0}, "on_each_pair's_order": {"agree": 1, "disagree": 0}, "mean_difference": 0.28, "mean_absolute_difference_as_percent_of_the_mean_size": 6.8, "mean_absolute_difference_in_changes_between_members_as_percent_of_their_mean_size": 30.8}, "RPBE against r²SCAN+rVV10": {"on_each_member's_sign": {"agree": 2, "disagree": 0}, "on_each_pair's_order": {"agree": 1, "disagree": 0}, "mean_difference": 1.03, "mean_absolute_difference_as_percent_of_the_mean_size": 24.8, "mean_absolute_difference_in_changes_between_members_as_percent_of_their_mean_size": 30.8}}}]}